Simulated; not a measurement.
{"material": "amorphous Zr₅₉Al₂₄Hf₁₇ oxynitride with 15% N", "family": "amorphous high-κ oxides", "design": {"base": "Zr", "second": "Hf", "second_percent": 17, "third": "Al", "third_percent": 24, "fourth": null, "fourth_percent": 0, "nitrogen": 15}, "nominal_atomic_percent": {"Al": 8.73, "Hf": 6.18, "N": 9.54, "O": 54.08, "Zr": 21.46}, "method": "One cell of this glass, which learned potentials quenched from the melt and DFT then relaxed. One cell's values scatter about the glass's. Springs kept the hot anions from pairing. So fast a quench leaves more disorder than a real glass has, and the composition may really crystallise or unmix. VASP then calculated the cells in r²SCAN+rVV10 at one k-point, without spin. A cell counts as relaxed if no force is over 0.15 eV/Å. A learned potential proposes how the ions follow a strain or a field, and directions in which it slides are pinned. That can leave one cell's modulus a fifth too high. The moduli are Voigt's averages, an upper bound. Neighbours are counted within 1.32 times the cation's usual distance to its three nearest anions, and their means are over the cations. The mean bond length averages each kind of bond's median. The formation energy is from the elements' crystals and molecules, whose runs had their own cutoff and k-meshes, with no correction. The electrons' responses are plain r²SCAN's. The spectrum is of independent electrons on a finer mesh, with the empty bands raised by HSE06's shift. Tauc's line is fitted where α is 30,000 to 200,000 per cm, and no gap is given where it ends well below the cells' lowest transitions. The index is at 633 nm, from ε∞ in a finite field, with that spectrum's dispersion.", "check_against_measurements": {"summary": "Against measurements on dense films and bulk glasses of oxides and oxynitrides, this method's mean error, and its root-mean-square error in a change, were: density 1% low and 5% (45 cases); Young's modulus 18% low and 21% (29 cases); index 1% high and 3% (34 cases); dielectric constant κ 3% low and 37% (76 cases); Tauc gap 13% low and 23% (31 cases, and 1 with no value). Over amorphous materials of all sorts, they were 1% high and 2% for 50 bond lengths, and 1% high and 13% for 53 coordination numbers. No formation energy or thermal conductivity was compared.", "properties": {"density": {"bar": "met", "least_change_taken_as_resolved": "12%"}, "Young's modulus": {"bar": "missed, with an error in a change of 21% (23% among films), against a bar of 11% and 64% for predicting no change", "least_change_taken_as_resolved": "26%"}, "refractive index": {"bar": "missed, with an error in a change of 4.1% among films, against a bar of 3.5% and 19% for predicting no change", "least_change_taken_as_resolved": "7%"}, "dielectric constant κ": {"bar": "missed, with an error in a change of 37% (45% among films), against a bar of 15% and 90% for predicting no change", "least_change_taken_as_resolved": "57%"}, "Tauc gap": {"bar": "missed, with an error in a change of 23%, against a bar of 9% and 39% for predicting no change", "least_change_taken_as_resolved": "26%"}, "mean bond length": {"bar": "missed, with an error in a change of 2.7% among films, against a bar of 2% and 22% for predicting no change", "least_change_taken_as_resolved": "4%"}, "mean coordination number": {"bar": "missed, with an error in a change of 13% (15% among films), against a bar of 10% and 69% for predicting no change", "least_change_taken_as_resolved": "17%"}}}, "known_limit": "In the comparison with measurements, five of nine films with much La or Zr had a calculated κ of 1.6 to 1.8 times the measured one, though two of LaLuO₃ had a third too little. So a rise in κ that comes from adding either may not be real.", "atoms_in_the_cell": {"Al": 9, "Hf": 6, "N": 9, "O": 54, "Zr": 21}, "density_g_per_cm3": 5.552, "youngs_modulus_gpa": 141.275, "mean_coordination": 5.5, "mean_bond_length_angstrom": 2.061, "formation_energy_ev_per_atom": -3.237, "static_dielectric_constant": 18.247, "refractive_index": 2.149, "tauc_gap_ev": 4.292, "bulk_modulus_gpa": 121.148, "shear_modulus_gpa": 54.101, "electronic_dielectric_constant": 4.431, "hse06_gap_between_levels_at_gamma_ev": 4.09, "failures": [], "structure_from_the_learned_potential": {"cubic_cell_side_angstrom": 10.81, "positions_angstrom": {"Al": [[3.799, 9.087, 3.085], [1.687, 0.128, 4.398], [0.93, 1.124, 1.532], [10.25, 3.074, 10.504], [4.985, 3.731, 8.89], [0.165, 9.318, 10.55], [8.373, 6.758, 3.237], [7.424, 2.421, 10.675], [8.408, 4.485, 5.194]], "Hf": [[5.071, 6.278, 3.47], [4.119, 1.678, 0.131], [7.649, 8.657, 9.145], [10.001, 3.894, 2.409], [8.616, 1.566, 4.93], [2.106, 6.923, 1.467]], "N": [[3.124, 8.604, 1.481], [7.893, 6.64, 9.722], [0.267, 7.963, 0.973], [9.733, 3.215, 5.639], [0.763, 2.71, 9.346], [8.374, 6.0, 6.275], [6.174, 10.108, 8.594], [5.979, 9.453, 5.724], [4.816, 2.38, 3.903]], "O": [[7.153, 1.343, 1.191], [4.871, 10.753, 0.635], [8.995, 5.175, 3.655], [2.534, 1.859, 1.489], [7.06, 3.333, 4.916], [10.285, 4.703, 0.498], [0.095, 6.445, 8.98], [0.731, 3.993, 7.273], [5.257, 5.454, 5.253], [9.413, 8.934, 9.923], [8.982, 9.759, 2.12], [5.922, 2.237, 9.665], [1.067, 9.399, 8.975], [0.743, 0.114, 0.12], [7.663, 3.852, 0.814], [0.713, 5.697, 5.319], [1.55, 1.61, 5.225], [10.47, 2.259, 1.222], [3.005, 8.485, 6.857], [6.278, 3.684, 7.542], [5.369, 7.024, 1.308], [8.853, 2.247, 9.68], [3.973, 8.224, 9.286], [9.25, 7.967, 4.23], [3.729, 3.751, 7.573], [6.298, 4.916, 2.624], [3.575, 3.523, 10.021], [5.129, 1.342, 6.416], [4.918, 3.005, 1.441], [5.488, 9.622, 2.92], [0.795, 0.026, 2.873], [2.289, 6.167, 10.293], [3.346, 5.415, 2.43], [0.397, 7.791, 6.822], [3.708, 7.69, 4.184], [6.87, 9.03, 0.237], [6.431, 7.459, 7.558], [5.793, 5.116, 9.628], [0.075, 0.692, 7.517], [0.999, 3.649, 3.157], [1.031, 9.379, 5.001], [9.628, 10.677, 5.04], [8.202, 1.396, 7.0], [8.426, 6.622, 1.509], [1.193, 7.386, 3.326], [6.83, 7.282, 3.885], [8.676, 8.959, 7.206], [8.756, 2.539, 3.121], [7.056, 0.767, 3.766], [3.052, 3.995, 4.822], [9.116, 4.477, 8.289], [2.315, 6.02, 7.478], [3.331, 0.87, 9.2], [3.338, 10.496, 4.047]], "Zr": [[4.92, 3.553, 5.744], [6.586, 2.867, 2.762], [9.769, 6.675, 10.673], [7.495, 8.032, 5.725], [1.898, 7.382, 5.321], [1.14, 3.563, 5.265], [5.262, 0.303, 4.594], [2.069, 7.582, 8.636], [1.426, 0.754, 9.075], [2.171, 4.408, 8.855], [7.115, 10.278, 1.839], [9.878, 2.642, 7.724], [10.435, 9.73, 6.616], [3.308, 3.391, 2.8], [6.42, 1.138, 7.884], [7.292, 5.476, 8.066], [10.593, 8.952, 3.023], [6.703, 5.711, 0.58], [4.946, 8.895, 7.392], [10.414, 5.846, 7.055], [4.746, 8.779, 0.234]]}}, "structure_relaxed_by_dft": {"cubic_cell_side_angstrom": 10.807, "positions_angstrom": {"Al": [[3.804, 9.083, 3.084], [1.683, 0.129, 4.4], [0.921, 1.126, 1.523], [10.245, 3.077, 10.5], [4.983, 3.729, 8.9], [0.161, 9.326, 10.548], [8.38, 6.752, 3.237], [7.423, 2.421, 10.667], [8.4, 4.473, 5.185]], "Hf": [[5.081, 6.286, 3.458], [4.121, 1.683, 0.14], [7.645, 8.654, 9.143], [9.98, 3.899, 2.389], [8.609, 1.554, 4.918], [2.114, 6.921, 1.478]], "N": [[3.127, 8.608, 1.474], [7.896, 6.64, 9.704], [0.279, 7.969, 0.967], [9.728, 3.212, 5.643], [0.774, 2.702, 9.351], [8.358, 5.995, 6.269], [6.158, 10.1, 8.611], [5.982, 9.467, 5.731], [4.801, 2.37, 3.897]], "O": [[7.157, 1.351, 1.193], [4.897, 10.76, 0.653], [8.994, 5.169, 3.657], [2.525, 1.86, 1.485], [7.054, 3.321, 4.918], [10.299, 4.71, 0.488], [0.114, 6.406, 8.975], [0.734, 3.987, 7.275], [5.26, 5.448, 5.238], [9.411, 8.927, 9.922], [8.985, 9.754, 2.106], [5.914, 2.236, 9.67], [1.054, 9.391, 8.967], [0.739, 0.125, 0.107], [7.692, 3.849, 0.81], [0.708, 5.694, 5.318], [1.553, 1.608, 5.233], [10.453, 2.258, 1.22], [2.994, 8.488, 6.851], [6.266, 3.676, 7.547], [5.383, 7.029, 1.315], [8.853, 2.23, 9.676], [3.965, 8.233, 9.285], [9.258, 7.962, 4.225], [3.731, 3.758, 7.581], [6.319, 4.922, 2.622], [3.569, 3.52, 10.023], [5.117, 1.35, 6.414], [4.916, 3.019, 1.445], [5.487, 9.616, 2.925], [0.791, 0.04, 2.875], [2.298, 6.172, 10.294], [3.359, 5.415, 2.432], [0.397, 7.779, 6.825], [3.71, 7.684, 4.178], [6.878, 9.021, 0.242], [6.415, 7.455, 7.553], [5.794, 5.111, 9.641], [0.066, 0.689, 7.512], [0.981, 3.659, 3.154], [1.034, 9.379, 5.003], [9.62, 10.654, 5.029], [8.191, 1.386, 6.982], [8.44, 6.61, 1.508], [1.197, 7.38, 3.321], [6.839, 7.287, 3.875], [8.668, 8.953, 7.209], [8.747, 2.544, 3.124], [7.049, 0.766, 3.768], [3.052, 3.993, 4.818], [9.095, 4.462, 8.275], [2.323, 6.018, 7.466], [3.344, 0.859, 9.221], [3.33, 10.486, 4.041]], "Zr": [[4.91, 3.553, 5.753], [6.586, 2.866, 2.764], [9.772, 6.685, 10.663], [7.495, 8.036, 5.715], [1.899, 7.375, 5.323], [1.138, 3.567, 5.269], [5.241, 0.315, 4.59], [2.071, 7.584, 8.628], [1.434, 0.749, 9.059], [2.164, 4.418, 8.865], [7.108, 10.279, 1.84], [9.866, 2.629, 7.723], [10.431, 9.716, 6.62], [3.292, 3.388, 2.795], [6.412, 1.134, 7.88], [7.278, 5.473, 8.052], [10.583, 8.967, 3.024], [6.709, 5.708, 0.586], [4.943, 8.888, 7.39], [10.405, 5.836, 7.052], [4.751, 8.794, 0.228]]}}, "run_times": ["melt and quench on the learned potential PET-MAD-S 1.6 (with VASP's single points, to correct its pressure), 6 runs (99 atoms): 6,213 to 9,658 s each on 4 vCPUs (AMD EPYC).", "r²SCAN+rVV10 relaxation in VASP, 6 runs (99 atoms): 241 to 771 s each on 16 vCPUs (AMD EPYC, Intel Xeon).", "r²SCAN response to a field in VASP, 4 runs (99 atoms): 1,409 to 2,778 s each on 16 vCPUs (AMD EPYC).", "r²SCAN+rVV10 force constants in VASP, 4 runs (99 atoms): 400 to 608 s each on 16 vCPUs (AMD EPYC, Intel Xeon).", "r²SCAN+rVV10 elastic constants in VASP, 6 runs (99 atoms): 679 to 1,085 s each on 16 vCPUs (AMD EPYC, Intel Xeon).", "HSE06 levels in VASP, 4 runs (99 atoms): 200 to 397 s each on 16 vCPUs (AMD EPYC, Intel Xeon).", "r²SCAN optical spectrum in VASP, 4 runs (99 atoms): 545 to 1,210 s each on 16 vCPUs (AMD EPYC, Intel Xeon)."]}